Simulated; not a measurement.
{"formula": "InTiS2", "space_group": "R-3m", "property": "plasma frequency and Fermi velocity", "method": {"name": "r²SCAN", "program": "The DFT code and BoltzTraP2 26.3.1", "known_error": "In our tests on 28 metals, its plasma frequencies missed the measured ones by 13% in the median and were mostly too high, most of all in the magnets Fe and FeSn, at 1.7 and 2.6 times the measured."}, "notes": ["BoltzTraP2 interpolated the bands from 765 irreducible k-points. The sums over the Fermi surface are at 300 K, without spin–orbit coupling. The plasma frequency is Drude's, unscreened. All electrons are taken to have one mean free path λ, which isn't calculated. Correlations that make electrons heavier are left out."], "values": {"plasma_frequency_eV": 4.43, "rms_fermi_velocity_1e5_m_per_s": 5.44, "resistivity_times_mean_free_path_1e-16_ohm_m2": 15.6, "lowest_plasma_frequency_eV": 2.24, "highest_plasma_frequency_eV": 5.19, "resistivity_times_mean_free_path_along_best_axis_1e-16_ohm_m2": 11.8, "resistivity_times_mean_free_path_along_worst_axis_1e-16_ohm_m2": 43.1}, "structure": {"cell": {"a": 3.388, "c": 25.78}, "sites": [["In", "3a", 0, 0, 0], ["Ti", "3b", 0, 0, 0.5], ["S", "6c", 0, 0, 0.1111]], "relaxed_in": "r²SCAN", "starting_structure": "a calculated one from the Alexandria database"}, "ground_state": {"method": "r²SCAN", "program": "dft", "energy_above_hull_meV_per_atom": 19, "magnetic_order": "none"}, "notes_on_the_results": {"notes": ["The plasma frequency is 5.19 eV in the ab plane and 2.24 along c, with a root mean square of 4.43. On their own k-mesh, these sums have 0.54 states per eV and atom at the Fermi level.", "The resistivity times λ is 11.8 × 10⁻¹⁶ Ω m² in the ab plane and 43.1 along c, with a harmonic mean of 15.6."]}, "run_times": {"this_property": ["r²SCAN single point with band energies, 4 runs (4 atoms, 675 k-points): from 8 s (bands at 111 k-points) to 18 s (bands at 320 k-points) on 4 vCPUs (AMD EPYC), summing to 49 s.", "r²SCAN single point with band energies (4 atoms, 675 k-points, bands at 765 k-points): 8 s on 16 vCPUs (AMD EPYC).", "BoltzTraP2, band interpolation and Boltzmann transport, 3 runs (4 atoms, 3 bands): from 5 s (111 irreducible k-points) to 8 s (765 irreducible k-points) on 4 vCPUs (AMD EPYC), summing to 19 s.", "Together these used 6.7 vCPU-minutes."]}}